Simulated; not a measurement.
{"formula": "BaYb2CuO5", "space_group": "Pnma", "property": "the elastic constants, and the bulk, shear and Young's moduli", "method": {"name": "small strains, starting from the crystal as relaxed in r²SCAN+U (U = 3 eV on Cu)", "program": "our DFT code", "run_in": "r²SCAN+U", "as_run": ["Our DFT code strained the relaxed crystal, in r²SCAN+U."], "in_general": "The cell is strained slightly along each independent direction, its atoms are relaxed, and the elastic constants are read from the stresses, in the ground state's own method and magnetic order. The moduli are Hill's means for a dense polycrystal at 0 K. They say how a perfect crystal gives at first, and nothing of when it yields or breaks. Our DFT code, VASP or ABINIT gives the forces and stresses, and our own scripts fit the constants to them. Outside our DFT code they also relax the atoms, and they correct VASP's stress for its cutoff."}, "notes": ["Our DFT code strained the relaxed crystal, in r²SCAN+U."], "caution": "Some of these results are doubtful; see the notes after them.", "values": {"bulk_modulus_in_GPa": null, "shear_modulus_in_GPa": null, "Young's_modulus_in_GPa": null}, "structure": {"cell": {"a": 12.041, "b": 5.602, "c": 7.069}, "sites": [["Ba", "4c", 0.0961, 0.25, 0.0703], ["Yb", "4c", 0.2126, 0.25, 0.6165], ["Yb", "4c", 0.4263, 0.25, 0.8971], ["Cu", "4c", 0.34, 0.25, 0.2852], ["O", "4c", 0.3992, 0.25, 0.5844], ["O", "8d", 0.0679, 0.5049, 0.6626], ["O", "8d", 0.228, 0.0026, 0.359]], "relaxed_in": "r²SCAN+U (U = 3 eV on Cu)", "starting_structure": "a measured one from the Crystallography Open Database"}, "notes_on_the_results": {"notes": ["Stiffness: no reliable result. A strained cell lies 0.5 meV per atom lower than it would if its stress were linear in the strain, so the stresses give no reliable elastic constants. That can happen where a strain lets an open shell's orbitals or spins settle into another state, or where the crystal is near an instability.", "A linear fit to the stresses all the same gives, in GPa, C₁₁ = 248, C₁₂ = 77.7, C₁₃ = 100, C₂₂ = 310, C₂₃ = 69.4, C₃₃ = 201, C₄₄ = 60.4, C₅₅ = 96.8, C₆₆ = 53.5 (atoms relaxed under strains of about 1%, x along a and y in the plane of a and b, averaged over magnetic domains). Hill's mean of those gives a bulk modulus of 138 GPa and a shear modulus of 73.3 GPa. These numbers may be far off, and don't count as results."]}, "run_times": {"this_calculation": ["Our DFT code, r²SCAN+U relaxation in a fixed cell for the elastic constants, with its SCF unconverged, 8 runs (72 atoms, 60 k-points, spin-polarised): 9.5 to 27 min each on 32 vCPUs, summing to 2.2 h.", "Our DFT code, r²SCAN+U relaxation in a fixed cell for the elastic constants, 9 runs (72 atoms, 60 k-points, spin-polarised): from 43 min (7 steps) to 3.2 h (11 steps) on 32 vCPUs, summing to 16 h.", "Together these used 593 vCPU-hours."]}}